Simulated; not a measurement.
{"formula": "Ni2(SeO3)F2", "space_group": "Pnma", "property": "band gap", "method": {"name": "HSE06, without phonons or spin–orbit coupling", "program": "dft", "known_error": "In our tests on 44 magnetic insulators of 3d metals, HSE06 missed the measured gap, mostly an edge of absorption, by 0.7 eV on average, and was usually too wide."}, "notes": ["HSE06's band edges were sought on its k-mesh, at points where the ground state's bands lie at or near their edges, and where its own levels pointed to a narrower gap. So a place that symmetry doesn't fix is usually taken from those bands, and is only rough.", "Excitations within a partly filled d shell can absorb light far below this gap.", "Coordinates of k are in the reciprocal axes of the conventional cell.", "The remaining notes are on the crystal's structure and ground state.", "r²SCAN+U can choose the wrong magnetic order, or give one to a crystal that really has none."], "structure": {"cell": {"a": 7.166, "b": 9.926, "c": 5.24}, "sites": [["Ni", "8d", 0.0891, 0.0626, 0.2484], ["Se", "4c", 0.3158, 0.25, 0.6501], ["O", "4c", 0.1651, 0.25, 0.3906], ["O", "8d", 0.0371, 0.6203, 0.0781], ["F", "8d", 0.1607, 0.5462, 0.5702]], "relaxed_in": "r²SCAN+U (U = 2.4 eV on Ni)", "starting_structure": "a guess, made by putting other elements into another crystal's structure, and relaxing or resizing it with learned potentials"}, "values": {"band_gap_eV": 4.99, "gap_type": "indirect, but nearly direct", "valence_top_at": "near k = (0, 0, 0.39)", "conduction_bottom_at": "Γ", "least_direct_gap_eV": 5.01, "least_direct_gap_at": "Γ", "sizes_of_the_largest_moments_within_atomic_spheres_μB": {"Ni": 1.74}}, "ground_state": {"method": "r²SCAN+U", "program": "dft", "energy_above_hull_meV_per_atom": 0, "band_gap_eV": 3.9, "magnetic_order": "antiferromagnetic"}, "run_times": {"this_property": ["HSE06 single point with band energies (32 atoms, 18 k-points, bands at 7 k-points, spin-polarised): 1.8 min on 16 vCPUs (AMD EPYC)."]}}